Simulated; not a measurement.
{"formula": "Sr2CuF6", "space_group": "I4/mmm", "property": "magnetic ground state among collinear orders", "method": {"name": "r²SCAN+U (U = 3 eV on Cu)", "program": "dft", "known_error": "It can choose the wrong order, or give one to a crystal that really has none, and on three antiferromagnets of divalent Cu in our tests, r²SCAN with a U made the strongest coupling 1.3 to 1.9 times the measured one. Its competing phases and elements may have used any of our builds. Put on one zero, their energies agreed within 0.13 meV per atom in nine of ten, but about one magnetic run in fifty ended in another state."}, "notes": ["The moments are spins alone, and a site's is that within a sphere whose radius is about 0.4 of its atom's shortest bond.", "A label such as F3 counts that element's sites, in the structure's order.", "In our tests on five chlorides and bromides, the gap in r²SCAN with a U was up to 1.5 eV too narrow. We have tested no fluoride, whose gap may be several eV too narrow."], "caution": "Some of these results are doubtful; see the notes after them.", "structure": {"cell": {"a": 4.067, "c": 14.589}, "sites": [["Sr", "4e", 0, 0, 0.3449], ["Cu", "2a", 0, 0, 0], ["F", "4c", 0, 0.5, 0], ["F", "4d", 0, 0.5, 0.25], ["F", "4e", 0, 0, 0.1272]], "relaxed_in": "r²SCAN+U (U = 3 eV on Cu)", "starting_structure": "a calculated one from the Open Quantum Materials Database"}, "values": {"magnetic_order": "antiferromagnetic", "kind_of_order_is_decided_in_this_method": true, "net_moment_μB_per_formula_unit": 0.0, "site_moments_μB": {"Cu": [0.78, -0.78], "F3": [0.05, -0.05]}, "list_of_orders": [{"order": "the ground state's order (spins opposed in all of the Cu–Cu pairs at 4.07 Å and half at 7.84 Å)", "energy_meV_per_magnetic_atom": -7.6}, {"order": "spins opposed in half of the Cu–Cu pairs at 4.07 Å and half at 7.84 Å", "energy_meV_per_magnetic_atom": -5.3}, {"order": "parallel spins", "energy_meV_per_magnetic_atom": 0}, {"order": "spins opposed in none of the Cu–Cu pairs at 4.07 Å and all at 7.84 Å", "energy_meV_per_magnetic_atom": 0.0}]}, "ground_state": {"method": "r²SCAN+U", "program": "dft", "energy_above_hull_meV_per_atom": 74}, "notes_on_the_results": {"notes": ["By their coarse meshes of k-points, the list's energies can be several meV off.", "Another structure of this formula, a measured one (COD 1534087) in space group Cmce, lies 71 meV per atom below the crystal.", "Spins are opposed in all of the Cu–Cu pairs at 4.07 Å and in none at 5.75 Å. The spins form alternating (110) layers, 2.9 Å apart. The pairs that F bridges at over 140° are Cu–F–Cu at 4.07 Å (180°), all opposed.", "This is the lowest state found from five collinear starts. The list's distances and energies, per Cu, are from rougher runs with fewer k-points, on the structure relaxed from parallel spins. With the full k-points, and relaxed only where that promised a gain, this state lies 7.6 meV per Cu below parallel spins. Relaxing this order promised next to no gain, so its structure is the one to which the parallel start relaxed. The list leaves out the state without moments, which lies at +839.", "The electrons with a U may settle in several states, and this is the lowest that a search found in this cell."]}}